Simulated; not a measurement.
{"material": "amorphous Si₇₄B₁₈Li₈ oxide", "family": "silicate glasses and oxynitrides", "design": {"base": "Si", "second": "Li", "second_percent": 8, "third": "B", "third_percent": 18, "fourth": null, "fourth_percent": 0, "nitrogen": 0}, "nominal_atomic_percent": {"B": 6.45, "Li": 2.87, "O": 64.16, "Si": 26.52}, "method": "One cell of this glass, which learned potentials quenched from the melt and DFT then relaxed. One cell's values scatter about the glass's. Springs kept the hot anions from pairing. So fast a quench leaves more disorder than a real glass has, and the composition may really crystallise or unmix. VASP then calculated the cells in r²SCAN+rVV10 at one k-point, without spin. A cell counts as relaxed if no force is over 0.15 eV/Å. A learned potential proposes how the ions follow a strain or a field, and directions in which it slides are pinned. That can leave one cell's modulus a fifth too high. The moduli are Voigt's averages, an upper bound. Neighbours are counted within 1.32 times the cation's usual distance to its three nearest anions, and their means are over the cations. The mean bond length averages each kind of bond's median. The formation energy is from the elements' crystals and molecules, whose runs had their own cutoff and k-meshes, with no correction. The electrons' responses are plain r²SCAN's. The spectrum is of independent electrons on a finer mesh, with the empty bands raised by HSE06's shift. Tauc's line is fitted where α is 30,000 to 200,000 per cm, and no gap is given where it ends well below the cells' lowest transitions. The index is at 633 nm, from ε∞ in a finite field, with that spectrum's dispersion.", "check_against_measurements": {"summary": "Against measurements on dense films and bulk glasses of oxides and oxynitrides, this method's mean error, and its root-mean-square error in a change, were: density 1% low and 5% (45 cases); Young's modulus 18% low and 21% (29 cases); index 1% high and 3% (34 cases); dielectric constant κ 3% low and 37% (76 cases); Tauc gap 13% low and 23% (31 cases, and 1 with no value). Over amorphous materials of all sorts, they were 1% high and 2% for 50 bond lengths, and 1% high and 13% for 53 coordination numbers. No formation energy or thermal conductivity was compared.", "properties": {"density": {"bar": "met", "least_change_taken_as_resolved": "12%"}, "Young's modulus": {"bar": "missed, with an error in a change of 21% (23% among films), against a bar of 11% and 64% for predicting no change", "least_change_taken_as_resolved": "26%"}, "refractive index": {"bar": "missed, with an error in a change of 4.1% among films, against a bar of 3.5% and 19% for predicting no change", "least_change_taken_as_resolved": "7%"}, "dielectric constant κ": {"bar": "missed, with an error in a change of 37% (45% among films), against a bar of 15% and 90% for predicting no change", "least_change_taken_as_resolved": "45%"}, "Tauc gap": {"bar": "missed, with an error in a change of 23%, against a bar of 9% and 39% for predicting no change", "least_change_taken_as_resolved": "26%"}, "mean bond length": {"bar": "missed, with an error in a change of 2.7% among films, against a bar of 2% and 22% for predicting no change", "least_change_taken_as_resolved": "4%"}, "mean coordination number": {"bar": "missed, with an error in a change of 13% (15% among films), against a bar of 10% and 69% for predicting no change", "least_change_taken_as_resolved": "17%"}}}, "atoms_in_the_cell": {"B": 7, "Li": 3, "O": 66, "Si": 27}, "density_g_per_cm3": 2.21, "youngs_modulus_gpa": 63.499, "mean_coordination": 3.919, "mean_bond_length_angstrom": 1.641, "formation_energy_ev_per_atom": -2.871, "bulk_modulus_gpa": 37.514, "shear_modulus_gpa": 26.069, "failures": [], "structure_from_the_learned_potential": {"cubic_cell_side_angstrom": 11.265, "positions_angstrom": {"B": [[1.116, 3.3, 3.938], [0.606, 5.516, 9.728], [1.961, 5.17, 4.976], [9.121, 4.423, 0.851], [0.305, 6.459, 3.439], [8.122, 4.442, 9.916], [8.519, 4.553, 5.915]], "Li": [[11.254, 9.097, 10.393], [10.303, 2.069, 2.111], [0.27, 8.135, 7.885]], "O": [[4.261, 2.01, 8.898], [10.798, 1.897, 9.688], [2.46, 0.467, 2.148], [8.345, 3.848, 11.17], [7.454, 10.974, 0.943], [1.4, 5.816, 3.875], [5.749, 8.807, 4.319], [9.145, 4.463, 9.056], [5.069, 6.802, 2.764], [0.536, 9.811, 1.505], [1.75, 3.811, 5.028], [0.134, 1.036, 0.826], [8.989, 10.909, 7.882], [1.676, 8.665, 9.684], [5.749, 2.886, 10.916], [0.14, 0.413, 3.313], [4.105, 2.51, 1.583], [9.822, 9.588, 3.275], [1.109, 10.951, 10.076], [5.894, 7.327, 8.882], [5.886, 0.392, 10.2], [5.564, 2.396, 6.049], [1.791, 2.277, 8.457], [4.188, 7.711, 6.873], [2.859, 11.094, 8.414], [3.26, 7.77, 0.341], [9.785, 11.233, 5.342], [6.948, 5.039, 9.617], [7.632, 9.765, 9.823], [10.997, 3.289, 3.838], [10.99, 3.573, 7.585], [5.619, 9.29, 0.207], [3.981, 1.686, 4.013], [6.62, 11.105, 3.478], [3.278, 7.931, 4.449], [5.608, 6.408, 0.149], [9.687, 5.653, 0.659], [9.315, 3.778, 2.06], [3.224, 10.349, 11.208], [1.5, 8.093, 6.531], [8.927, 0.809, 2.863], [0.713, 4.18, 9.942], [1.804, 2.789, 2.888], [7.965, 7.192, 10.62], [7.457, 10.164, 5.82], [10.319, 5.877, 3.457], [9.813, 10.907, 10.443], [3.191, 1.471, 6.476], [9.726, 8.194, 1.083], [9.457, 5.388, 6.508], [7.574, 6.596, 1.87], [2.694, 5.807, 5.877], [7.54, 4.017, 6.677], [1.189, 6.352, 10.629], [10.084, 8.765, 8.983], [11.171, 6.004, 8.613], [8.608, 4.241, 4.584], [5.029, 11.097, 5.534], [0.416, 7.687, 2.888], [6.699, 2.003, 1.99], [4.022, 9.152, 9.178], [4.084, 9.22, 2.294], [7.968, 1.469, 6.32], [5.907, 4.463, 1.842], [3.365, 6.647, 9.167], [6.765, 2.303, 8.511]], "Si": [[5.667, 1.887, 9.647], [4.513, 8.173, 3.468], [6.203, 10.261, 4.8], [3.033, 1.363, 8.075], [2.822, 7.483, 5.972], [0.923, 0.08, 1.911], [0.449, 2.955, 8.9], [3.128, 1.86, 2.675], [5.629, 2.98, 1.257], [8.539, 11.229, 6.394], [4.376, 7.761, 8.465], [9.133, 9.988, 9.228], [6.637, 10.41, 10.903], [11.136, 0.558, 10.51], [8.72, 6.967, 0.758], [7.384, 0.58, 2.289], [10.153, 4.926, 7.898], [6.011, 6.077, 1.684], [9.943, 11.125, 3.764], [6.92, 2.536, 6.91], [2.429, 7.337, 10.289], [4.454, 1.342, 5.51], [2.616, 10.09, 9.674], [6.554, 6.54, 10.101], [9.816, 4.357, 3.526], [10.737, 8.782, 2.209], [4.054, 9.167, 0.673]]}}, "structure_relaxed_by_dft": {"cubic_cell_side_angstrom": 11.281, "positions_angstrom": {"B": [[1.12, 3.303, 3.944], [0.593, 5.519, 9.748], [1.973, 5.18, 4.999], [9.13, 4.416, 0.839], [0.31, 6.473, 3.446], [8.135, 4.43, 9.921], [8.524, 4.559, 5.917]], "Li": [[11.261, 9.129, 10.423], [10.337, 2.074, 2.135], [0.27, 8.139, 7.898]], "O": [[4.271, 1.985, 8.915], [10.811, 1.886, 9.676], [2.465, 0.469, 2.14], [8.365, 3.827, 11.172], [7.469, 10.967, 0.964], [1.401, 5.847, 3.916], [5.766, 8.828, 4.317], [9.149, 4.433, 9.047], [5.089, 6.819, 2.765], [0.526, 9.834, 1.495], [1.756, 3.822, 5.033], [0.133, 1.044, 0.815], [9.002, 10.908, 7.89], [1.67, 8.672, 9.708], [5.746, 2.909, 10.923], [0.136, 0.431, 3.304], [4.124, 2.512, 1.593], [9.847, 9.608, 3.283], [1.1, 10.956, 10.098], [5.895, 7.348, 8.908], [5.914, 0.409, 10.237], [5.57, 2.383, 6.06], [1.807, 2.292, 8.488], [4.205, 7.724, 6.889], [2.836, 11.112, 8.43], [3.261, 7.781, 0.342], [9.805, 11.267, 5.351], [6.972, 5.062, 9.637], [7.638, 9.785, 9.842], [11.016, 3.294, 3.831], [11.013, 3.577, 7.585], [5.617, 9.309, 0.202], [3.981, 1.676, 4.021], [6.61, 11.144, 3.485], [3.305, 7.933, 4.464], [5.619, 6.423, 0.151], [9.687, 5.653, 0.63], [9.329, 3.787, 2.056], [3.221, 10.36, 11.223], [1.517, 8.103, 6.543], [8.935, 0.808, 2.876], [0.701, 4.179, 9.954], [1.814, 2.789, 2.895], [7.971, 7.226, 10.64], [7.473, 10.193, 5.814], [10.344, 5.879, 3.442], [9.822, 10.92, 10.457], [3.191, 1.468, 6.491], [9.747, 8.2, 1.087], [9.468, 5.388, 6.516], [7.593, 6.598, 1.868], [2.721, 5.815, 5.898], [7.537, 4.023, 6.674], [1.191, 6.349, 10.647], [10.09, 8.768, 9.014], [11.169, 6.008, 8.634], [8.623, 4.243, 4.584], [5.03, 11.105, 5.548], [0.418, 7.703, 2.889], [6.722, 2.009, 1.968], [4.013, 9.171, 9.184], [4.086, 9.23, 2.3], [7.985, 1.476, 6.346], [5.925, 4.473, 1.842], [3.365, 6.665, 9.181], [6.772, 2.317, 8.526]], "Si": [[5.679, 1.896, 9.665], [4.528, 8.186, 3.474], [6.21, 10.287, 4.802], [3.035, 1.364, 8.089], [2.841, 7.489, 5.986], [0.924, 0.088, 1.904], [0.449, 2.954, 8.904], [3.137, 1.861, 2.676], [5.642, 2.99, 1.252], [8.557, 11.251, 6.404], [4.38, 7.778, 8.481], [9.139, 9.998, 9.244], [6.65, 10.429, 10.929], [11.144, 0.558, 10.52], [8.736, 6.976, 0.753], [7.394, 0.585, 2.295], [10.161, 4.924, 7.905], [6.027, 6.086, 1.685], [9.963, 11.148, 3.771], [6.925, 2.543, 6.921], [2.424, 7.341, 10.31], [4.452, 1.337, 5.52], [2.606, 10.101, 9.688], [6.568, 6.56, 10.12], [9.827, 4.362, 3.524], [10.753, 8.799, 2.212], [4.056, 9.181, 0.676]]}}, "run_times": ["melt and quench on the learned potential PET-MAD-S 1.6 (with VASP's single points, to correct its pressure), 6 runs (99 to 103 atoms): 2,869 to 4,139 s each on 4 vCPUs (Intel Xeon).", "r²SCAN+rVV10 relaxation in VASP, 6 runs (99 to 103 atoms): 349 to 1,216 s each on 16 vCPUs (AMD EPYC).", "r²SCAN response to a field in VASP, 4 runs (99 to 103 atoms): 1,344 to 2,287 s each on 16 vCPUs (AMD EPYC).", "r²SCAN response to a field in VASP (again, by damped steps, as the Born charges had missed their sum rule), 3 runs (99 to 103 atoms): 1,664 to 2,159 s each on 16 vCPUs (AMD EPYC).", "r²SCAN+rVV10 force constants in VASP, 4 runs (99 to 103 atoms): 371 to 907 s each on 16 vCPUs (AMD EPYC, Intel Xeon).", "r²SCAN+rVV10 elastic constants in VASP, 6 runs (99 to 103 atoms): 928 to 1,420 s each on 16 vCPUs (AMD EPYC, Intel Xeon).", "HSE06 levels in VASP, 4 runs (99 to 103 atoms): 127 to 181 s each on 16 vCPUs (AMD EPYC).", "r²SCAN optical spectrum in VASP, 4 runs (99 to 103 atoms): 285 to 913 s each on 16 vCPUs (AMD EPYC, Intel Xeon)."]}